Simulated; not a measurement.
{"material": "Bi(0001) on LaInO₃(100) (orthorhombic perovskite structure)", "family": "metal films on oxides and halides", "design": {"metal": "Bi(0001)", "substrate": "LaInO3(100)"}, "interface": "Bi(0001) on LaInO₃(100) (orthorhombic perovskite structure)", "metal_structure": "α-arsenic", "model": "A clean film on a clean face, at 0 K. It is strained to a common cell with at least six of its atoms to a layer, and never to a smaller one or a multiple of that, even where the two lattices match, so it usually meets the face at many different sites. The work of adhesion is the work to part them, or twice the metal's surface energy if that is less. The contact angle follows from it by the Young–Dupré equation.", "method": "r²SCAN+rVV10 with PAW at 450 eV, in the DFT code. The learned potential PET-MAD searched for the face's reconstruction and the film's placing, and DFT relaxed the lowest that it found, with the ceramic's lower half held and the film's outer layers rigid. There is no dipole correction. Each material's crystal and surface energy, and an insulator's band edges, were calculated once beforehand, and aren't among this design's timed runs.", "check_against_measurements": {"summary": "The work of adhesion was compared with published wetting, mostly read at second hand (Harding 1970, Ogino 1973, Li 1992, Gladkikh 2015, and others). Nearly all is of liquid drops, whose works were divided by 0.78, the median ratio of the liquids' measured tensions to the calculated surface energies. On 46 pairs, changes were 0.73 J/m² off, against 0.84 for predicting none, but changes of substrate alone were no better than predicting none, and Fe, Co and Ni on silica came out about 1 J/m² too low. So the least change is supported only for a change of metal. A single contact angle, fitted to all pairs, does better, at 0.60. Pairs that reacted in the laboratory were left out, though some are allowed here, such as Ti on MgO. The angle was not scored, and the height and the barrier are unchecked. Three pairs that were found later, on Y₂O₃ and BaTiO₃, were missed by 0.4 to 0.6 J/m², and leave those figures nearly as they are. Only 16 of the listed crystals were compared, so the rest are unchecked, as are films of Sb, Bi and compounds.", "properties": {"work of adhesion": {"bar": "missed, with an error in a change of 0.73 J/m² where at most 0.45 was allowed, and 73% of signs right where 80% were needed", "least_change_taken_as_resolved": "0.8 J/m²"}}, "failed": {"a work of adhesion's change between two substrates": "an error in a change of 0.68 J/m², against a bar of 0.45 and 0.60 for predicting no change"}}, "warnings": ["There is no spin–orbit coupling, which weakens the bonds of metallic bismuth, and lowers the conduction edge of a compound of lead or bismuth."], "work_of_adhesion_J_per_m2": 0.44, "work_to_part_J_per_m2": 0.44, "work_to_part_before_sides_relax_J_per_m2": 0.48, "work_to_part_by_PET_MAD_J_per_m2": 0.25, "given_back_as_sides_relax_J_per_m2": {"film": 0.01, "ceramic": 0.02}, "contact_angle_degrees": 65, "metal_surface_energy_J_per_m2": 0.31, "ceramic_surface_energy_mean_of_both_faces_J_per_m2": 1.37, "first_layer_above_highest_ceramic_atom_angstrom": 2.58, "first_layer_to_nearest_ceramic_atom": {"Bi–O": {"least_angstrom": 2.93, "mean_angstrom": 3.47, "film_atoms": 8, "film_atoms_near_the_least": 2, "near_means_within_angstrom": 0.35}, "Bi–La": {"least_angstrom": 3.52, "mean_angstrom": 3.87, "film_atoms": 8, "film_atoms_near_the_least": 5, "near_means_within_angstrom": 0.35}, "Bi–In": {"least_angstrom": 3.93, "mean_angstrom": 4.37, "film_atoms": 8, "film_atoms_near_the_least": 4, "near_means_within_angstrom": 0.35}}, "in_the_top_angstrom_of_a_cell_of_the_bare_face": "3 O, 1 La and 2 In", "area_angstrom2": 141.0, "film_principal_strains": [0.0497, -0.0514], "angle_as_laid_between_film_shortest_in_plane_bond_and_face_shortest_repeat_degrees": 0.0, "k_mesh": [3, 2, 1], "electron_barrier_with_HSE06_edges_eV": 1.69, "ceramic_HSE06_gap_on_its_mesh_eV": 4.39, "barrier_range_over_the_middle_atoms_eV": 0.17, "barrier_definition": "The bulk's HSE06 conduction edge, lined up on the electrostatic potential at the slab's middle atoms, less the slab's r²SCAN+rVV10 Fermi level. The range is the span of those atoms' line-ups. That span is between single sites of a thin, relaxed slab, and isn't the mean's error. In 173 test designs the innermost atoms alone moved the mean by at most about 0.25 eV.", "bulk_HSE06_and_r2SCAN_edges_seconds_on_16_CPUs": 162, "crystals": ["LaInO₃ is indexed in Pnma, with a = 5.934 Å, b = 8.219 Å, c = 5.718 Å, as DFT relaxed it. It started from the Crystallography Open Database's entry 2013696, which PET-MAD relaxed first.", "Bi is indexed in R-3m, with a = 4.521 Å, c = 12.034 Å, as DFT relaxed it. It started from the Crystallography Open Database's entry 9009658, which PET-MAD relaxed first."], "structure_relaxed_by_PET_MAD": {"cell_angstrom": [[-8.219, 0.0, 0.0], [0.0, -17.153, 0.0], [0.0, 0.0, 34.23]], "elements": ["O", "O", "O", "O", "O", "O", "La", "La", "La", "O", "O", "O", "In", "In", "In", "In", "In", "In", "O", "O", "O", "La", "La", "La", "O", "O", "O", "O", "O", "O", "O", "O", "O", "O", "O", "O", "La", "La", "La", "O", "O", "O", "In", "In", "In", "In", "In", "In", "O", "O", "O", "La", "La", "La", "O", "O", "O", "O", "O", "O", "O", "O", "O", "O", "O", "O", "La", "La", "La", "O", "O", "O", "In", "In", "In", "In", "In", "In", "O", "O", "O", "La", "La", "La", "O", "O", "O", "O", "O", "O", "O", "O", "O", "O", "O", "O", "La", "La", "La", "O", "O", "O", "In", "In", "In", "In", "In", "In", "O", "O", "O", "La", "La", "La", "O", "O", "O", "O", "O", "O", "Bi", "Bi", "Bi", "Bi", "Bi", "Bi", "Bi", "Bi", "Bi", "Bi", "Bi", "Bi", "Bi", "Bi", "Bi", "Bi", "Bi", "Bi", "Bi", "Bi", "Bi", "Bi", "Bi", "Bi", "Bi", "Bi", "Bi", "Bi", "Bi", "Bi", "Bi", "Bi", "Bi", "Bi", "Bi", "Bi", "Bi", "Bi", "Bi", "Bi", "Bi", "Bi", "Bi", "Bi", "Bi", "Bi", "Bi", "Bi"], "positions_angstrom": [[-4.254, -9.486, 5.5], [-4.254, -3.768, 5.5], [-4.254, -15.204, 5.5], [-8.079, -9.486, 5.5], [-8.079, -3.768, 5.5], [-8.079, -15.204, 5.5], [-2.056, -8.707, 6.146], [-2.056, -2.99, 6.146], [-2.056, -14.425, 6.146], [-6.166, -6.365, 6.036], [-6.166, -0.647, 6.036], [-6.166, -12.083, 6.036], [-8.105, -11.347, 6.436], [-8.105, -5.63, 6.436], [-8.105, -17.065, 6.436], [-4.227, -11.347, 6.436], [-4.227, -5.63, 6.436], [-4.227, -17.065, 6.436], [-2.057, -11.037, 6.503], [-2.057, -5.319, 6.503], [-2.057, -16.755, 6.503], [-6.167, -8.635, 6.546], [-6.167, -2.917, 6.546], [-6.167, -14.353, 6.546], [-3.632, -7.406, 7.494], [-3.632, -1.688, 7.494], [-3.632, -13.123, 7.494], [-0.48, -7.405, 7.493], [-0.48, -1.688, 7.493], [-0.48, -13.123, 7.493], [-4.57, -10.374, 8.282], [-4.57, -4.656, 8.282], [-4.57, -16.091, 8.282], [-7.757, -10.372, 8.28], [-7.757, -4.654, 8.28], [-7.757, -16.09, 8.28], [-2.056, -5.841, 8.975], [-2.056, -0.124, 8.975], [-2.056, -11.559, 8.975], [-6.165, -7.902, 9.017], [-6.165, -2.184, 9.017], [-6.165, -13.619, 9.017], [-8.184, -8.552, 9.302], [-8.184, -2.834, 9.302], [-8.184, -14.27, 9.302], [-4.146, -8.552, 9.303], [-4.146, -2.834, 9.303], [-4.146, -14.27, 9.303], [-2.055, -9.176, 9.425], [-2.055, -3.458, 9.425], [-2.055, -14.893, 9.425], [-6.165, -11.344, 9.75], [-6.165, -5.626, 9.75], [-6.165, -17.061, 9.75], [-3.622, -6.837, 10.513], [-3.622, -1.119, 10.513], [-3.622, -12.554, 10.513], [-0.487, -6.837, 10.513], [-0.487, -1.119, 10.513], [-0.487, -12.554, 10.513], [-4.573, -9.681, 11.162], [-4.583, -3.968, 11.153], [-4.585, -15.408, 11.153], [-7.758, -9.681, 11.16], [-7.745, -3.968, 11.152], [-7.743, -15.405, 11.154], [-2.054, -8.498, 11.896], [-2.053, -2.767, 11.889], [-2.056, -14.209, 11.894], [-6.162, -6.338, 12.166], [-6.165, -0.62, 12.183], [-6.166, -12.04, 12.16], [-0.029, -11.42, 12.356], [-0.025, -5.709, 12.34], [-0.026, -17.136, 12.352], [-4.085, -11.419, 12.359], [-4.084, -5.706, 12.343], [-4.085, -17.138, 12.352], [-2.057, -10.774, 12.652], [-2.054, -5.052, 12.622], [-2.056, -16.499, 12.633], [-6.168, -8.71, 12.698], [-6.166, -2.99, 12.691], [-6.161, -14.409, 12.693], [-3.611, -7.502, 13.409], [-3.647, -1.812, 13.382], [-3.66, -13.251, 13.367], [-0.47, -7.526, 13.384], [-0.466, -1.808, 13.386], [-0.463, -13.241, 13.373], [-4.601, -10.298, 14.209], [-4.587, -4.601, 14.197], [-4.595, -16.02, 14.202], [-7.726, -10.303, 14.208], [-7.74, -4.59, 14.183], [-7.73, -16.016, 14.197], [-2.053, -5.818, 15.044], [-2.056, -0.082, 15.082], [-2.057, -11.507, 15.112], [-6.156, -8.092, 15.07], [-6.165, -2.437, 15.103], [-6.166, -13.82, 15.091], [-0.096, -8.514, 15.24], [-0.111, -2.809, 15.234], [-0.1, -14.219, 15.222], [-4.008, -8.507, 15.245], [-3.995, -2.812, 15.228], [-4.005, -14.223, 15.226], [-2.055, -9.234, 15.618], [-2.052, -3.562, 15.63], [-2.05, -14.958, 15.57], [-6.169, -11.555, 15.655], [-6.181, -5.83, 15.603], [-6.168, -0.163, 15.578], [-3.922, -6.688, 16.282], [-3.916, -0.986, 16.224], [-3.939, -12.394, 16.215], [-0.183, -6.67, 16.2], [-0.2, -0.976, 16.213], [-0.182, -12.395, 16.225], [-6.324, -8.882, 18.745], [-10.428, -6.689, 18.633], [-6.306, -13.099, 18.932], [-10.412, -10.996, 18.851], [-6.312, -17.342, 19.046], [-10.481, -15.242, 18.868], [-6.313, -21.643, 18.876], [-10.44, -19.45, 18.72], [-7.748, -10.923, 20.461], [-11.84, -8.773, 20.328], [-7.824, -15.186, 20.513], [-11.841, -13.09, 20.496], [-7.827, -19.55, 20.434], [-11.8, -17.412, 20.516], [-7.758, -6.719, 20.311], [-11.758, -21.682, 20.329], [-9.507, -8.827, 23.106], [-5.397, -6.683, 23.106], [-9.507, -13.116, 23.106], [-5.397, -10.972, 23.106], [-9.507, -17.404, 23.106], [-5.397, -15.26, 23.106], [-9.507, -21.692, 23.106], [-5.397, -19.548, 23.106], [-6.767, -8.827, 24.719], [-10.877, -6.683, 24.719], [-6.767, -13.116, 24.719], [-10.877, -10.972, 24.719], [-6.767, -17.404, 24.719], [-10.877, -15.26, 24.719], [-6.767, -21.692, 24.719], [-10.877, -19.548, 24.719], [-8.137, -10.972, 27.117], [-12.247, -8.827, 27.117], [-8.137, -15.26, 27.117], [-12.247, -13.116, 27.117], [-8.137, -19.548, 27.117], [-12.247, -17.404, 27.117], [-8.137, -6.683, 27.117], [-12.247, -21.692, 27.117], [-9.507, -8.827, 28.73], [-5.397, -6.683, 28.73], [-9.507, -13.116, 28.73], [-5.397, -10.972, 28.73], [-9.507, -17.404, 28.73], [-5.397, -15.26, 28.73], [-9.507, -21.692, 28.73], [-5.397, -19.548, 28.73]]}, "structure_relaxed_by_DFT": {"cell_angstrom": [[-8.219, 0.0, 0.0], [0.0, -17.153, 0.0], [0.0, 0.0, 34.23]], "elements": ["O", "O", "O", "O", "O", "O", "La", "La", "La", "O", "O", "O", "In", "In", "In", "In", "In", "In", "O", "O", "O", "La", "La", "La", "O", "O", "O", "O", "O", "O", "O", "O", "O", "O", "O", "O", "La", "La", "La", "O", "O", "O", "In", "In", "In", "In", "In", "In", "O", "O", "O", "La", "La", "La", "O", "O", "O", "O", "O", "O", "O", "O", "O", "O", "O", "O", "La", "La", "La", "O", "O", "O", "In", "In", "In", "In", "In", "In", "O", "O", "O", "La", "La", "La", "O", "O", "O", "O", "O", "O", "O", "O", "O", "O", "O", "O", "La", "La", "La", "O", "O", "O", "In", "In", "In", "In", "In", "In", "O", "O", "O", "La", "La", "La", "O", "O", "O", "O", "O", "O", "Bi", "Bi", "Bi", "Bi", "Bi", "Bi", "Bi", "Bi", "Bi", "Bi", "Bi", "Bi", "Bi", "Bi", "Bi", "Bi", "Bi", "Bi", "Bi", "Bi", "Bi", "Bi", "Bi", "Bi", "Bi", "Bi", "Bi", "Bi", "Bi", "Bi", "Bi", "Bi", "Bi", "Bi", "Bi", "Bi", "Bi", "Bi", "Bi", "Bi", "Bi", "Bi", "Bi", "Bi", "Bi", "Bi", "Bi", "Bi"], "positions_angstrom": [[-4.254, -9.486, 5.5], [-4.254, -3.768, 5.5], [-4.254, -15.204, 5.5], [-8.079, -9.486, 5.5], [-8.079, -3.768, 5.5], [-8.079, -15.204, 5.5], [-2.056, -8.707, 6.146], [-2.056, -2.99, 6.146], [-2.056, -14.425, 6.146], [-6.166, -6.365, 6.036], [-6.166, -0.647, 6.036], [-6.166, -12.083, 6.036], [-8.105, -11.347, 6.436], [-8.105, -5.63, 6.436], [-8.105, -17.065, 6.436], [-4.227, -11.347, 6.436], [-4.227, -5.63, 6.436], [-4.227, -17.065, 6.436], [-2.057, -11.037, 6.503], [-2.057, -5.319, 6.503], [-2.057, -16.755, 6.503], [-6.167, -8.635, 6.546], [-6.167, -2.917, 6.546], [-6.167, -14.353, 6.546], [-3.632, -7.406, 7.494], [-3.632, -1.688, 7.494], [-3.632, -13.123, 7.494], [-0.48, -7.405, 7.493], [-0.48, -1.688, 7.493], [-0.48, -13.123, 7.493], [-4.57, -10.374, 8.282], [-4.57, -4.656, 8.282], [-4.57, -16.091, 8.282], [-7.757, -10.372, 8.28], [-7.757, -4.654, 8.28], [-7.757, -16.09, 8.28], [-2.056, -5.841, 8.975], [-2.056, -0.124, 8.975], [-2.056, -11.559, 8.975], [-6.165, -7.902, 9.017], [-6.165, -2.184, 9.017], [-6.165, -13.619, 9.017], [-8.184, -8.552, 9.302], [-8.184, -2.834, 9.302], [-8.184, -14.27, 9.302], [-4.146, -8.552, 9.303], [-4.146, -2.834, 9.303], [-4.146, -14.27, 9.303], [-2.055, -9.176, 9.425], [-2.055, -3.458, 9.425], [-2.055, -14.893, 9.425], [-6.165, -11.344, 9.75], [-6.165, -5.626, 9.75], [-6.165, -17.061, 9.75], [-3.622, -6.837, 10.513], [-3.622, -1.119, 10.513], [-3.622, -12.554, 10.513], [-0.487, -6.837, 10.513], [-0.487, -1.119, 10.513], [-0.487, -12.554, 10.513], [-4.575, -9.68, 11.157], [-4.584, -3.967, 11.151], [-4.584, -15.406, 11.152], [-7.756, -9.684, 11.154], [-7.75, -3.97, 11.148], [-7.747, -15.407, 11.15], [-2.057, -8.491, 11.899], [-2.055, -2.765, 11.894], [-2.057, -14.205, 11.9], [-6.165, -6.326, 12.178], [-6.166, -0.608, 12.202], [-6.166, -12.036, 12.178], [-0.032, -11.416, 12.351], [-0.03, -5.705, 12.339], [-0.032, -17.136, 12.349], [-4.084, -11.415, 12.353], [-4.085, -5.702, 12.342], [-4.082, -17.135, 12.35], [-2.057, -10.765, 12.636], [-2.057, -5.046, 12.612], [-2.058, -16.49, 12.627], [-6.171, -8.699, 12.68], [-6.173, -2.984, 12.674], [-6.168, -14.407, 12.676], [-3.616, -7.491, 13.414], [-3.64, -1.795, 13.394], [-3.643, -13.228, 13.387], [-0.479, -7.51, 13.393], [-0.466, -1.802, 13.388], [-0.466, -13.232, 13.379], [-4.603, -10.279, 14.186], [-4.587, -4.587, 14.186], [-4.591, -16.004, 14.189], [-7.734, -10.284, 14.184], [-7.75, -4.579, 14.174], [-7.74, -16.0, 14.18], [-2.058, -5.804, 15.032], [-2.064, -0.072, 15.08], [-2.062, -11.504, 15.088], [-6.165, -8.11, 15.091], [-6.17, -2.446, 15.108], [-6.169, -13.838, 15.11], [-0.106, -8.507, 15.242], [-0.115, -2.8, 15.237], [-0.107, -14.212, 15.228], [-4.012, -8.503, 15.244], [-4.006, -2.804, 15.23], [-4.013, -14.21, 15.234], [-2.06, -9.23, 15.632], [-2.059, -3.546, 15.633], [-2.058, -14.942, 15.592], [-6.174, -11.536, 15.599], [-6.185, -5.824, 15.573], [-6.174, -0.147, 15.525], [-3.932, -6.67, 16.258], [-3.93, -0.968, 16.217], [-3.953, -12.359, 16.203], [-0.193, -6.652, 16.195], [-0.198, -0.95, 16.194], [-0.181, -12.368, 16.201], [-6.346, -8.895, 18.739], [-10.458, -6.69, 18.653], [-6.357, -13.14, 18.938], [-10.457, -11.022, 18.821], [-6.351, -17.337, 19.038], [-10.526, -15.247, 18.872], [-6.344, -21.624, 18.888], [-10.487, -19.442, 18.718], [-7.794, -10.94, 20.461], [-11.872, -8.805, 20.35], [-7.869, -15.209, 20.554], [-11.892, -13.094, 20.518], [-7.873, -19.538, 20.452], [-11.858, -17.411, 20.542], [-7.774, -6.721, 20.331], [-11.804, -21.672, 20.364], [-9.482, -8.822, 23.006], [-5.372, -6.678, 23.006], [-9.482, -13.11, 23.006], [-5.372, -10.966, 23.006], [-9.482, -17.398, 23.006], [-5.372, -15.254, 23.006], [-9.482, -21.686, 23.006], [-5.372, -19.542, 23.006], [-6.742, -8.822, 24.619], [-10.852, -6.678, 24.619], [-6.742, -13.11, 24.619], [-10.852, -10.966, 24.619], [-6.742, -17.398, 24.619], [-10.852, -15.254, 24.619], [-6.742, -21.686, 24.619], [-10.852, -19.542, 24.619], [-8.112, -10.966, 27.017], [-12.222, -8.822, 27.017], [-8.112, -15.254, 27.017], [-12.222, -13.11, 27.017], [-8.112, -19.542, 27.017], [-12.222, -17.398, 27.017], [-8.112, -6.678, 27.017], [-12.222, -21.686, 27.017], [-9.482, -8.822, 28.63], [-5.372, -6.678, 28.63], [-9.482, -13.11, 28.63], [-5.372, -10.966, 28.63], [-9.482, -17.398, 28.63], [-5.372, -15.254, 28.63], [-9.482, -21.686, 28.63], [-5.372, -19.542, 28.63]]}, "run_times": ["search of a film's placings with PET-MAD (168 atoms): 91 s on 16 vCPUs (AMD EPYC).", "r²SCAN+rVV10 relaxation of a slab, 5 runs (48 to 168 atoms): 38 to 530 s each on 16 vCPUs (AMD EPYC, Intel Xeon).", "r²SCAN+rVV10 levels of a slab (168 atoms): 201 s on 16 vCPUs (AMD EPYC)."]}